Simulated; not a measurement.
{"formula": "Ag3AlF6", "space_group": "C2/m", "property": "relaxed structure and formation energy", "method": {"name": "r²SCAN", "program": "dft", "known_error": "On oxides and halides in our tests, it missed measured formation enthalpies by 0.07 eV per atom and volumes by 1% on average. Its competing phases and elements may have used any of our builds. Put on one zero, their energies agreed within 0.13 meV per atom in nine of ten, but about one magnetic run in fifty ended in another state."}, "notes": ["A learned potential took the relaxation's first steps, and DFT finished it. No distortion of lower symmetry was looked for, except any that an order of spins or orbitals brings, so the crystal may be unstable against one.", "The hull is built from a list of measured and predicted phases of these elements, in the same method. Most of those were relaxed by a learned potential and then loosely by DFT, which in a few left the potential's cell as it was.", "In our tests the cohesive energies of 22 transition metals missed by 0.4 eV per atom on average, and a compound carries its elements' errors in proportion.", "A label such as Ag1 counts that element's sites, in the structure's order.", "The formation energy is relative to fcc Ag, fcc Al and F₂ molecules.", "r²SCAN puts Cu's and Ag's filled d levels too high, so such a compound's gap is typically 1 to 2 eV too narrow, and can close."], "values": {"formation_energy_eV_per_atom": -2.267, "energy_above_hull_meV_per_atom": 1, "cohesive_energy_eV_per_atom": 4.01, "band_gap_eV": 1.82, "gap_is_direct": false, "least_direct_gap_eV": 1.91, "density_g_per_cm3": 5.99, "volume_Å3_per_atom": 12.87, "magnetic_order": "none", "dimensions_of_bonding": 3, "is_polar": false, "nearest_neighbours_Å": {"Al–F": 1.81, "Ag–F": 2.3}, "neighbours": {"Ag1": "6 F (2 at 2.40 and 4 at 2.47 Å) and 4 Ag at 3.12 Å [AgF₆ octahedron, angles 72 to 108°]", "Ag2": "5 F (1 at 2.30, 2 at 2.47 and 2 at 2.50 Å) and 3 Ag (1 at 3.08 and 2 at 3.12 Å) [2 more F at 2.96 Å]", "Al": "6 F (4 at 1.81 and 2 at 1.82 Å) [AlF₆ octahedron]", "F1": "1 Al at 1.82 Å and 2 Ag at 2.30 and 2.40 Å", "F2": "1 Al at 1.81 Å and 3 Ag (2 at 2.47 and 1 at 2.50 Å)"}, "shortest_distances_of_other_pairs_Å": {"Ag–Al": 3.44}, "lowest_mixture_of_other_formulas": [{"formula": "Ag2AlF5", "space_group": "Immm", "share_of_atoms": 0.8, "formation_energy_eV_per_atom": -2.545, "structure_is_from": "Alexandria"}, {"formula": "AgF", "space_group": "P6_3/mmc", "share_of_atoms": 0.2, "formation_energy_eV_per_atom": -1.159, "structure_is_from": "our own calculations"}], "energy_above_that_mixture_meV_per_atom": 1}, "structure": {"cell": {"a": 9.651, "b": 5.435, "c": 6.165, "beta": 127.23}, "sites": [["Ag", "2a", 0, 0, 0], ["Ag", "4i", 0.2996, 0, 0.8112], ["Al", "2d", 0, 0.5, 0.5], ["F", "4i", 0.287, 0, 0.4265], ["F", "8j", 0.0729, 0.2671, 0.7571]], "relaxed_in": "r²SCAN", "before_relaxation": {"source": "a calculated one from the Open Quantum Materials Database", "space_group": "C2/m", "cell": {"a": 9.49, "b": 5.34, "c": 6.184, "beta": 127.46}, "sites": [["Ag", "2a", 0, 0, 0], ["Ag", "4i", 0.3069, 0, 0.8166], ["Al", "2d", 0, 0.5, 0.5], ["F", "4i", 0.2823, 0, 0.4257], ["F", "8j", 0.0742, 0.2614, 0.7558]]}}, "notes_on_the_results": {"notes": ["Through its 6 F, Ag1 shares edges with 2 Ag, and corners with 6 Ag (Ag–F–Ag 78 to 116°) and 6 Al. Through its 5 F, Ag2 shares edges with 3 Ag and 1 Al, and corners with 3 Ag (Ag–F–Ag 78 to 116°) and 3 Al. Through its 6 F, Al shares edges with 2 Ag, and corners with 12 Ag.", "The AgF in the mixture lies 20 meV per atom below a measured form, which is in space group Fm-3m (COD 9008598).", "Learned potentials relaxed some other structures of this formula and put them higher, and DFT didn't calculate them. The nearest is in space group Fm-3m, and is estimated to lie about 100 meV per atom higher.", "The relaxed crystal is itself among the listed phases, one from OQMD.", "No moments survive from a start with parallel spins.", "The band gap is indirect, from a point near k = (0.93, 0.26, −0.2) to Γ. The least direct gap lies at Γ. Here k is in the reciprocal axes of the conventional cell."]}, "run_times": {"relaxation_and_ground_state": ["The learned potential PET-MAD, first guess at the structure, which DFT may not use (10 atoms): 10 s on 4 vCPUs (AMD EPYC).", "r²SCAN single point, 2 runs (10 atoms): 10 s (72 k-points, spin-polarised) and 14 s (294 k-points) on 4 vCPUs (Intel Xeon).", "r²SCAN relaxation (10 atoms, 72 k-points, 6 steps): 11 s on 4 vCPUs (Intel Xeon).", "r²SCAN single point with band energies, 2 runs (10 atoms, 72 k-points): 7 s (bands at 20 k-points) and 11 s (bands at 137 k-points) on 4 vCPUs (AMD EPYC).", "Together these used 4.2 vCPU-minutes."]}}